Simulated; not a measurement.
{"formula": "Ni5GaAl4", "space_group": "P4/mmm", "property": "optical response and colour of a metal", "method": {"name": "r²SCAN", "program": "dft", "known_error": "In our tests on 21 metals, its reflectance near 633 nm missed the measured one by 4 percentage points in the median, but by 19 to 28 in copper, TiN and AuAl₂, and in an earlier test by 38 in VN."}, "notes": ["The spectrum is that of independent particles, without local fields or spin–orbit coupling. The free electrons' damping isn't calculated, but taken as 0.1 eV. The transitions between bands are smeared by 0.1 eV, and their lifetimes, which would smooth peaks and dips, are left out.", "A reflectance is a flat surface's at normal incidence, and the colour is that of its mirror reflection in daylight. They and ε are means over polarisations. The film is free-standing and has that mean ε, and the sunlight is AM1.5G. The sphere is far smaller than the wavelength, and a value for a range is a mean over photon energy. The dip is the lowest clear local minimum from 390 to 750 nm, and its place is only rough.", "The lowest plasmon is taken as the first energy at which ε₁ rises through zero with an ε₂ under 2, or under 5 if that zero is sharp. The strongest peak of energy loss can lie far higher. Over 8 eV ε₁ often grazes zero, so the plasmon can be many eV wide, and another zero could have counted. Its energy hasn't been tested against measurement."], "values": {"unscreened_plasma_energy_of_free_electrons_eV": 7.04, "least_unscreened_plasma_energy_over_polarisations_eV": 6.8, "polarisation_of_plasmon_and_onset": "none, as they are those of the mean ε", "lowest_plasmon_eV": 17.98, "interband_onset_eV": null, "reflectance_percent": {"450 nm": 47, "550 nm": 36, "633 nm": 31, "650 nm": 32}, "permittivity_at_633_nm": {"ε1": 1.6, "ε2": 6.5}, "dip_in_reflectance": {"wavelength_nm": 620, "reflectance_percent": 31}, "interband_ε2": {"0.5 eV": 7.2, "0.75 eV": 2.2, "1 eV": 1.7, "1.25 eV": 3.4, "1.5 eV": 4.0, "2 eV": 6.2, "3 eV": 11, "5 eV": 8.2}, "colour_CIELAB": {"L*": 67, "a*": -3, "b*": -12, "C*": 13}, "sunlight_absorbed_by_an_opaque_piece_percent": 38, "daylight_through_a_10_nm_film_percent": 41, "width_of_hyperbolic_range_eV": 0.0, "absorption_of_a_small_sphere_in_water_um2_per_um3": {"400 to 700 nm": 20, "700 to 1350 nm": 11}, "mean_interband_ε2_from_800_to_2500_nm": 3.1}, "structure": {"cell": {"a": 2.87, "c": 14.293}, "sites": [["Ni", "1a", 0, 0, 0], ["Ni", "2g", 0, 0, 0.1998], ["Ni", "2g", 0, 0, 0.3994], ["Ga", "1d", 0.5, 0.5, 0.5], ["Al", "2h", 0.5, 0.5, 0.0999], ["Al", "2h", 0.5, 0.5, 0.2995]], "relaxed_in": "r²SCAN", "starting_structure": "a calculated one from the Alexandria database"}, "ground_state": {"method": "r²SCAN", "program": "dft", "energy_above_hull_meV_per_atom": 6, "magnetic_order": "none"}, "notes_on_the_results": {"notes": ["The DFT code found the electrons' ground state again for the spectrum, with its own PAW datasets, at the structure that an earlier build had relaxed. The spectrum's ε₁ includes, at each photon energy, the part from the empty bands above those that are summed, and from the atoms' cores where their datasets allow that.", "The free electrons' plasma energy is 7.04 eV (7.2 across c and 6.8 along c). The mean ε₁ first rises through zero at 1.88 eV, but with an ε₂ of 5.9 that is too damped to count as a plasmon. The lowest zero that is sharp, or has little loss, is the plasmon at 17.98 eV.", "Up to 8 eV, the mean ε₂ of the transitions between bands has local peaks of 15 at 2.6 eV, 19 at 4.5 eV and 11 at 6.1 eV. It is already over 1 at 0.3 eV, the lowest energy that is looked at, so no onset is given. A clear window, in which it stays under 1 just above the plasmon, is looked for only where the plasmon lies under 5 eV.", "Between 0.5 and 5 eV, a small sphere of it in water absorbs with its most prominent peak at 1.73 eV, where its cross-section for each volume is 35 μm² per μm³ and ε is −3.4 + 5.1i. By 5 eV that cross-section has risen further, to 55. The sphere's plasmon needs ε₁ near −3.5 and a small ε₂.", "From 2.75 eV to 2.87 eV, ε₁ is negative for one polarisation and positive for another. But to count as hyperbolic it has to be larger in size than ε₂ in both, and no such range is 0.05 eV wide. Within that stretch it comes nearest at 2.81 eV, where ε is −0.49 + 13i across c and 0.52 + 13i along c."]}, "run_times": {"this_property": ["r²SCAN single point with independent-particle optics (10 atoms, 484 k-points, 66 empty bands, k·p interpolation between 242 of the k-points): 25 s on 16 vCPUs (Intel Xeon)."]}}